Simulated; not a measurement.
{"material": "Rh(001) on TiO₂(001) (anatase structure)", "family": "metal films on oxides and halides", "design": {"metal": "Rh(001)", "substrate": "anatase(001)"}, "interface": "Rh(001) on TiO₂(001) (anatase structure)", "metal_structure": "fcc", "model": "A clean film on a clean face, at 0 K. It is strained to a common cell with at least six of its atoms to a layer, and never to a smaller one or a multiple of that, even where the two lattices match, so it usually meets the face at many different sites. The work of adhesion is the work to part them, or twice the metal's surface energy if that is less. The contact angle follows from it by the Young–Dupré equation.", "method": "r²SCAN+rVV10 with PAW at 450 eV, in the DFT code. The learned potential PET-MAD searched for the face's reconstruction and the film's placing, and DFT relaxed the lowest that it found, with the ceramic's lower half held and the film's outer layers rigid. There is no dipole correction. Each material's crystal and surface energy, and an insulator's band edges, were calculated once beforehand, and aren't among this design's timed runs.", "check_against_measurements": {"summary": "The work of adhesion was compared with published wetting, mostly read at second hand (Harding 1970, Ogino 1973, Li 1992, Gladkikh 2015, and others). Nearly all is of liquid drops, whose works were divided by 0.78, the median ratio of the liquids' measured tensions to the calculated surface energies. On 46 pairs, changes were 0.73 J/m² off, against 0.84 for predicting none, but changes of substrate alone were no better than predicting none, and Fe, Co and Ni on silica came out about 1 J/m² too low. So the least change is supported only for a change of metal. A single contact angle, fitted to all pairs, does better, at 0.60. Pairs that reacted in the laboratory were left out, though some are allowed here, such as Ti on MgO. The angle was not scored, and the height and the barrier are unchecked. Three pairs that were found later, on Y₂O₃ and BaTiO₃, were missed by 0.4 to 0.6 J/m², and leave those figures nearly as they are. Only 16 of the listed crystals were compared, so the rest are unchecked, as are films of Sb, Bi and compounds.", "properties": {"work of adhesion": {"bar": "missed, with an error in a change of 0.73 J/m² where at most 0.45 was allowed, and 73% of signs right where 80% were needed", "least_change_taken_as_resolved": "0.8 J/m²"}}, "failed": {"a work of adhesion's change between two substrates": "an error in a change of 0.68 J/m², against a bar of 0.45 and 0.60 for predicting no change"}}, "warnings": ["A barrier below about 1 eV may be no barrier at all, since r²SCAN's Fermi level stops near its own conduction edge, which lies up to 0.8 eV below HSE06's.", "There is no Hubbard U, and no spin unless the metal is a magnet, so electrons that pass to the oxide's cations are poorly described."], "caution": "Some of these results are doubtful; see the notes after them.", "work_of_adhesion_J_per_m2": 1.81, "work_to_part_J_per_m2": 1.81, "work_to_part_before_sides_relax_J_per_m2": 2.15, "work_to_part_by_PET_MAD_J_per_m2": 1.24, "given_back_as_sides_relax_J_per_m2": {"film": 0.07, "ceramic": 0.27}, "contact_angle_degrees": 114, "metal_surface_energy_J_per_m2": 3.08, "ceramic_surface_energy_mean_of_both_faces_J_per_m2": 1.35, "first_layer_above_highest_ceramic_atom_angstrom": 1.71, "first_layer_to_nearest_ceramic_atom": {"Rh–O": {"least_angstrom": 2.03, "mean_angstrom": 2.38, "film_atoms": 10, "film_atoms_near_the_least": 6, "near_means_within_angstrom": 0.35}, "Rh–Ti": {"least_angstrom": 2.5, "mean_angstrom": 2.87, "film_atoms": 10, "film_atoms_near_the_least": 6, "near_means_within_angstrom": 0.35}}, "in_the_top_angstrom_of_a_cell_of_the_bare_face": "2 O and 1 Ti", "area_angstrom2": 71.3, "film_principal_strains": [-0.0033, -0.0033], "angle_as_laid_between_film_shortest_in_plane_bond_and_face_shortest_repeat_degrees": 8.1, "k_mesh": [3, 3, 1], "electron_barrier_with_HSE06_edges_eV": 0.65, "ceramic_HSE06_gap_on_its_mesh_eV": 3.67, "barrier_range_over_the_middle_atoms_eV": 0.29, "barrier_definition": "The bulk's HSE06 conduction edge, lined up on the electrostatic potential at the slab's middle atoms, less the slab's r²SCAN+rVV10 Fermi level. The range is the span of those atoms' line-ups. That span is between single sites of a thin, relaxed slab, and isn't the mean's error. In 173 test designs the innermost atoms alone moved the mean by at most about 0.25 eV.", "bulk_HSE06_and_r2SCAN_edges_seconds_on_16_CPUs": 140, "structure_relaxed_by_PET_MAD": {"cell_angstrom": [[3.776, 7.551, 0.0], [-7.551, 3.776, 0.0], [0.0, 0.0, 26.779]], "elements": ["O", "O", "O", "O", "O", "Ti", "Ti", "Ti", "Ti", "Ti", "O", "O", "O", "O", "O", "O", "O", "O", "O", "O", "Ti", "Ti", "Ti", "Ti", "Ti", "O", "O", "O", "O", "O", "O", "O", "O", "O", "O", "Ti", "Ti", "Ti", "Ti", "Ti", "O", "O", "O", "O", "O", "O", "O", "O", "O", "O", "Ti", "Ti", "Ti", "Ti", "Ti", "O", "O", "O", "O", "O", "Rh", "Rh", "Rh", "Rh", "Rh", "Rh", "Rh", "Rh", "Rh", "Rh", "Rh", "Rh", "Rh", "Rh", "Rh", "Rh", "Rh", "Rh", "Rh", "Rh", "Rh", "Rh", "Rh", "Rh", "Rh", "Rh", "Rh", "Rh", "Rh", "Rh", "Rh", "Rh", "Rh", "Rh", "Rh", "Rh", "Rh", "Rh", "Rh", "Rh"], "positions_angstrom": [[-3.775, 5.462, 5.5], [-3.775, 9.238, 5.5], [0.001, 1.686, 5.5], [0.001, 5.462, 5.5], [0.001, 9.238, 5.5], [-3.775, 3.813, 6.056], [-3.775, 7.588, 6.056], [0.001, 0.037, 6.056], [0.001, 3.813, 6.056], [0.001, 7.588, 6.056], [-1.887, 3.582, 6.418], [-1.887, 7.357, 6.418], [-5.663, 3.582, 6.418], [-5.663, 7.357, 6.418], [1.888, 7.357, 6.418], [-3.775, 3.867, 7.98], [-3.775, 7.643, 7.98], [0.0, 0.092, 7.98], [0.0, 3.867, 7.98], [0.0, 7.643, 7.98], [-1.887, 3.743, 8.373], [-1.887, 7.518, 8.373], [-5.662, 3.743, 8.373], [-5.662, 7.518, 8.373], [1.889, 7.518, 8.373], [-1.888, 5.664, 8.784], [-1.888, 9.439, 8.784], [-5.664, 5.664, 8.784], [1.888, 5.664, 8.784], [-1.888, 1.888, 8.784], [-1.883, 3.768, 10.371], [-1.872, 7.534, 10.366], [-5.656, 3.766, 10.377], [1.891, 3.771, 10.379], [1.884, 7.554, 10.367], [-1.922, 5.649, 10.762], [-1.86, 9.423, 10.748], [-5.652, 5.653, 10.771], [1.874, 5.658, 10.749], [-1.839, 1.882, 10.762], [-3.771, 5.644, 11.206], [-3.77, 9.436, 11.121], [0.01, 1.908, 11.207], [-0.02, 5.65, 11.199], [-3.744, 1.898, 11.194], [-1.901, 5.621, 12.791], [-1.885, 9.276, 12.691], [-5.655, 5.634, 12.736], [1.899, 5.783, 12.694], [-1.862, 1.872, 12.786], [-3.796, 5.651, 13.247], [-3.772, 9.425, 13.071], [0.03, 1.868, 13.238], [-0.009, 5.652, 13.152], [-3.761, 1.856, 13.146], [-3.92, 3.626, 13.7], [-3.847, 7.549, 13.567], [-3.684, 11.293, 13.572], [0.169, 3.874, 13.688], [0.011, 7.531, 13.909], [-1.302, 7.73, 15.578], [-1.708, 5.091, 15.662], [-2.04, 2.424, 15.662], [1.329, 7.338, 15.576], [-3.962, 8.074, 15.521], [-4.332, 5.479, 15.74], [-4.658, 2.878, 15.538], [0.911, 4.636, 15.532], [-6.97, 5.813, 15.74], [-3.564, 10.77, 15.524], [0.184, 8.867, 17.487], [-0.164, 6.203, 17.488], [-0.556, 3.577, 17.514], [-0.974, 0.897, 17.48], [-2.438, 9.257, 17.379], [-2.78, 6.623, 17.48], [-3.199, 3.942, 17.517], [-5.092, 9.59, 17.377], [-5.44, 6.99, 17.527], [-5.867, 4.305, 17.528], [-1.312, 7.724, 19.385], [-1.689, 5.081, 19.385], [-2.067, 2.438, 19.385], [1.331, 7.346, 19.385], [-3.955, 8.101, 19.385], [-4.332, 5.458, 19.385], [-4.71, 2.815, 19.385], [0.954, 4.703, 19.385], [-6.975, 5.836, 19.385], [-3.577, 10.744, 19.385], [0.198, 8.856, 21.279], [-0.179, 6.214, 21.279], [-0.557, 3.571, 21.279], [-0.934, 0.928, 21.279], [-2.445, 9.234, 21.279], [-2.822, 6.591, 21.279], [-3.2, 3.948, 21.279], [-5.088, 9.612, 21.279], [-5.465, 6.969, 21.279], [-5.843, 4.326, 21.279]]}, "structure_relaxed_by_DFT": {"cell_angstrom": [[3.776, 7.551, 0.0], [-7.551, 3.776, 0.0], [0.0, 0.0, 26.779]], "elements": ["O", "O", "O", "O", "O", "Ti", "Ti", "Ti", "Ti", "Ti", "O", "O", "O", "O", "O", "O", "O", "O", "O", "O", "Ti", "Ti", "Ti", "Ti", "Ti", "O", "O", "O", "O", "O", "O", "O", "O", "O", "O", "Ti", "Ti", "Ti", "Ti", "Ti", "O", "O", "O", "O", "O", "O", "O", "O", "O", "O", "Ti", "Ti", "Ti", "Ti", "Ti", "O", "O", "O", "O", "O", "Rh", "Rh", "Rh", "Rh", "Rh", "Rh", "Rh", "Rh", "Rh", "Rh", "Rh", "Rh", "Rh", "Rh", "Rh", "Rh", "Rh", "Rh", "Rh", "Rh", "Rh", "Rh", "Rh", "Rh", "Rh", "Rh", "Rh", "Rh", "Rh", "Rh", "Rh", "Rh", "Rh", "Rh", "Rh", "Rh", "Rh", "Rh", "Rh", "Rh"], "positions_angstrom": [[-3.775, 5.462, 5.5], [-3.775, 9.238, 5.5], [0.001, 1.686, 5.5], [0.001, 5.462, 5.5], [0.001, 9.238, 5.5], [-3.775, 3.813, 6.056], [-3.775, 7.588, 6.056], [0.001, 0.037, 6.056], [0.001, 3.813, 6.056], [0.001, 7.588, 6.056], [-1.887, 3.582, 6.418], [-1.887, 7.357, 6.418], [-5.663, 3.582, 6.418], [-5.663, 7.357, 6.418], [1.888, 7.357, 6.418], [-3.775, 3.867, 7.98], [-3.775, 7.643, 7.98], [0.0, 0.092, 7.98], [0.0, 3.867, 7.98], [0.0, 7.643, 7.98], [-1.887, 3.743, 8.373], [-1.887, 7.518, 8.373], [-5.662, 3.743, 8.373], [-5.662, 7.518, 8.373], [1.889, 7.518, 8.373], [-1.888, 5.664, 8.784], [-1.888, 9.439, 8.784], [-5.664, 5.664, 8.784], [1.888, 5.664, 8.784], [-1.888, 1.888, 8.784], [-1.883, 3.768, 10.362], [-1.871, 7.534, 10.358], [-5.646, 3.763, 10.367], [1.879, 3.772, 10.368], [1.879, 7.553, 10.358], [-1.938, 5.65, 10.774], [-1.854, 9.424, 10.757], [-5.66, 5.655, 10.778], [1.861, 5.662, 10.757], [-1.83, 1.885, 10.774], [-3.776, 5.651, 11.191], [-3.772, 9.432, 11.108], [0.007, 1.887, 11.192], [-0.028, 5.654, 11.199], [-3.74, 1.884, 11.199], [-1.91, 5.609, 12.802], [-1.885, 9.291, 12.694], [-5.66, 5.649, 12.729], [1.893, 5.785, 12.694], [-1.858, 1.917, 12.804], [-3.811, 5.657, 13.254], [-3.771, 9.429, 13.038], [0.043, 1.873, 13.256], [-0.01, 5.663, 13.14], [-3.758, 1.866, 13.14], [-3.938, 3.642, 13.684], [-3.837, 7.568, 13.556], [-3.708, 11.284, 13.558], [0.17, 3.886, 13.684], [0.006, 7.539, 13.867], [-1.317, 7.726, 15.542], [-1.702, 5.094, 15.599], [-2.057, 2.428, 15.599], [1.332, 7.347, 15.542], [-3.952, 8.08, 15.518], [-4.334, 5.483, 15.697], [-4.683, 2.867, 15.512], [0.923, 4.655, 15.511], [-6.976, 5.815, 15.696], [-3.582, 10.77, 15.52], [0.182, 8.868, 17.457], [-0.164, 6.205, 17.457], [-0.562, 3.581, 17.468], [-0.978, 0.912, 17.452], [-2.438, 9.254, 17.377], [-2.781, 6.608, 17.452], [-3.196, 3.94, 17.468], [-5.097, 9.593, 17.376], [-5.445, 6.984, 17.486], [-5.865, 4.312, 17.486], [-1.313, 7.725, 19.351], [-1.69, 5.082, 19.351], [-2.068, 2.439, 19.351], [1.33, 7.347, 19.351], [-3.956, 8.102, 19.351], [-4.333, 5.459, 19.351], [-4.711, 2.816, 19.351], [0.953, 4.704, 19.351], [-6.976, 5.837, 19.351], [-3.578, 10.745, 19.351], [0.198, 8.858, 21.246], [-0.18, 6.214, 21.246], [-0.558, 3.572, 21.246], [-0.935, 0.929, 21.246], [-2.446, 9.235, 21.246], [-2.823, 6.592, 21.246], [-3.201, 3.949, 21.246], [-5.088, 9.613, 21.246], [-5.466, 6.97, 21.246], [-5.844, 4.327, 21.246]]}, "notes_on_the_results": {"warnings": ["The ceramic's top, from which the height is taken, is at its highest O, and 0.22 Å above the bare face's. Of the atoms in its outer 1 Å, 1 of 10 O has risen by 0.23 Å and 2 of 5 Ti have risen by 0.17 Å. The rest have kept their heights within 0.1 Å."]}, "run_times": ["search of a film's placings with PET-MAD (100 atoms): 67 s on 16 vCPUs (AMD EPYC).", "r²SCAN+rVV10 relaxation of a slab, 5 runs (40 to 100 atoms): 26 to 438 s each on 16 vCPUs (AMD EPYC).", "r²SCAN+rVV10 levels of a slab (100 atoms): 50 s on 16 vCPUs (AMD EPYC)."]}